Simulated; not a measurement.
{"material": "amorphous Hf₆₃Ta₁₉Y₁₂Si₆ oxide", "nominal_atomic_percent": {"Hf": 20.76, "O": 67.05, "Si": 1.98, "Ta": 6.26, "Y": 3.95}, "how_its_cells_were_made": "The learned potential PET-MAD-S 1.6 cooled 6 melts of about 99 atoms (starting temperature 4200 to 4500 K) at 93 to 99 K/ps, with its pressure corrected to DFT's, to 45% of their starting temperature, and then to 300 K in a few ps. VASP, in r²SCAN+rVV10 without spin, then relaxed each glass's atoms and volume at 0 K. Springs kept the hot anions from pairing. So fast a quench leaves more disorder than a real glass has, and the composition may really crystallise or unmix.", "cell": "Number 5 of 6. One cell's values scatter about the glass's.", "atoms_in_the_cell": {"Hf": 21, "O": 68, "Si": 2, "Ta": 7, "Y": 3}, "structure": {"method": "A learned potential's quench, last relaxed in r²SCAN+rVV10 by our DFT code.", "cubic_cell_side_angstrom": 10.985, "positions_angstrom": {"Hf": [[6.61, 3.17, 6.53], [5.36, 6.64, 7.74], [8.16, 8.41, 5.4], [10.89, 3.88, 3.36], [3.72, 3.47, 8.32], [1.72, 0.38, 8.57], [1.06, 7.85, 1.37], [3.21, 8.57, 4.75], [3.62, 4.24, 4.46], [7.19, 3.76, 3.33], [8.23, 6.63, 2.18], [4.68, 6.52, 1.78], [9.21, 0.68, 7.22], [1.87, 1.23, 3.93], [5.85, 3.85, 0.16], [8.58, 6.05, 9.47], [2.78, 6.29, 10.04], [9.46, 5.21, 5.97], [0.28, 1.63, 0.97], [2.05, 6.05, 6.8], [7.48, 8.86, 8.52]], "O": [[3.37, 6.11, 5.23], [0.35, 3.72, 1.16], [8.54, 9.74, 7.04], [6.79, 7.66, 6.7], [3.54, 5.54, 8.2], [10.11, 0.05, 1.46], [8.19, 2.09, 2.64], [6.76, 7.01, 9.17], [4.34, 7.96, 3.25], [9.35, 1.0, 5.43], [2.21, 10.33, 4.28], [9.03, 4.66, 2.85], [7.43, 4.36, 9.98], [9.91, 1.98, 10.49], [7.79, 2.06, 8.02], [5.6, 3.76, 4.7], [3.75, 1.81, 4.54], [6.61, 5.09, 1.93], [10.45, 7.18, 2.5], [10.96, 1.8, 3.09], [1.38, 7.85, 5.89], [1.66, 7.91, 3.37], [4.63, 2.9, 9.95], [4.74, 2.32, 7.09], [6.4, 7.57, 1.74], [3.44, 10.96, 7.13], [1.46, 6.91, 8.58], [4.63, 5.46, 10.92], [9.25, 7.74, 8.74], [2.22, 1.37, 1.81], [5.72, 4.69, 7.49], [3.98, 8.12, 6.79], [10.9, 10.77, 7.93], [8.82, 6.5, 0.33], [8.65, 4.72, 7.77], [7.42, 9.8, 4.28], [4.59, 10.75, 1.58], [10.28, 2.45, 7.94], [7.96, 3.99, 5.26], [0.29, 5.0, 7.08], [1.98, 9.63, 1.17], [10.44, 3.44, 5.31], [4.76, 10.05, 4.84], [8.54, 8.76, 2.01], [1.18, 1.51, 5.82], [3.98, 4.97, 2.72], [9.88, 7.27, 6.16], [10.14, 4.52, 9.9], [5.93, 2.53, 1.82], [2.51, 3.99, 6.41], [1.99, 9.37, 8.52], [8.22, 6.74, 4.29], [5.77, 9.86, 8.25], [10.01, 9.19, 4.48], [10.69, 8.75, 0.08], [0.84, 6.18, 0.19], [4.21, 7.74, 9.31], [3.6, 10.78, 9.8], [7.45, 2.17, 10.87], [1.36, 0.79, 10.49], [3.0, 7.27, 0.84], [0.08, 5.65, 4.51], [1.94, 4.34, 9.99], [1.85, 3.49, 3.76], [7.38, 10.97, 1.55], [6.46, 1.25, 5.66], [8.18, 10.01, 9.98], [2.04, 2.34, 8.22]], "Si": [[0.54, 4.64, 10.78], [7.22, 1.57, 1.39]], "Ta": [[3.95, 9.37, 8.35], [0.73, 3.05, 6.77], [3.04, 0.02, 0.67], [4.67, 0.71, 5.76], [0.02, 7.58, 4.33], [9.17, 9.67, 0.56], [8.79, 3.0, 9.42]], "Y": [[9.07, 0.11, 3.54], [5.94, 9.49, 2.74], [0.08, 8.49, 7.79]]}}, "density": {"method": "The volume that VASP's r²SCAN+rVV10 gave after the learned potential's quench.", "known_error": "It was 4% from the measured density (root mean square) in 45 oxide glasses and dense films.", "g_per_cm3": 8.05}, "thermal_conductivity": {"method": "Calculated by the harmonic theory of Allen and Feldman, in r²SCAN+rVV10 without spin, by our plane-wave PAW DFT code. That relaxed the cell's atoms again at its volume, to 0.003 eV/Å, and found its force constants by perturbation theory, at 500 eV and Γ. They were interpolated to 4×4×4 wavevectors, with the long-ranged forces of the Born charges. A mode's diffusivity sums its couplings to the others by the heat flux, and we gave that sum's delta function a Gaussian's standard deviation of 1.1 meV, which is four spacings of the lower half of the modes. The modes have Bose–Einstein statistics, and the structure is frozen at every temperature. Anharmonicity, the long free paths of sound waves, any electrons' heat and a film's interfaces are left out.", "known_error": "It usually reads low, and it failed its check on films. For about 55 bulk oxide glasses at room temperature, it gave a median 0.8 of the measured value, and 0.65 to 1.1 for eight in ten. About a quarter of those were measured as diffusivities, which we multiplied by our own heat capacities. For 19 oxide and nitride films the median was 0.8 too, but that range was 0.5 to 1.6, and it predicted the changes between one laboratory's films no better than assuming none. In–Zn and In–Ga–Zn oxides read 0.45 to 0.75, and no oxide of Hf or Zr could be checked. Other temperatures are nearly unchecked, and the cold values can be much lower still, as Si₃N₄'s was at 100 K.", "at_300_k_w_per_m_k": 0.744, "along_x_y_and_z_at_300_k_w_per_m_k": [0.758, 0.769, 0.705], "by_temperature_w_per_m_k": {"100 K": 0.386, "150 K": 0.518, "200 K": 0.617, "250 K": 0.69, "300 K": 0.744, "400 K": 0.814, "500 K": 0.854, "600 K": 0.878}}, "dielectric_response": {"method": "Perturbation theory in r²SCAN+rVV10 by our DFT code, on a shifted 2×2×2 mesh, with the ions' part from the harmonic modes at Γ. One soft mode can dominate that part in a cell.", "known_error": "These weren't themselves checked against measurements. In 356 oxide cells both constants were a median 2% above those of a method in VASP, whose static constant erred by about 25% against measured oxides. That one was 1.6 to 1.8 times too high for five of nine films with much La or Zr, and only 0.4 to 0.6 of the four highest measured constants, those of Nb₂O₅, SrTa₂O₆, LaLuO₃ and a bismuth borate.", "electronic_dielectric_constant": 4.06, "static_dielectric_constant": 16.3, "mean_born_charges_e": {"Hf": 4.97, "O": -2.39, "Si": 3.46, "Ta": 5.57, "Y": 4.11}}, "run_times": ["r²SCAN+rVV10 relaxation, perturbation theory with a field and Allen–Feldman sums in our DFT code (101 atoms): 802 s on 16 vCPUs (AMD EPYC)."]}